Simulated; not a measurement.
{"formula": "Sc4Nb2In3C3", "space_group": "C2/c", "property": "orbital make-up of the electronic states", "method": {"name": "r²SCAN, with Löwdin's projections of the states", "program": "our DFT code", "known_error": "In our tests on 61 crystals, our DFT code and VASP agreed within 0.05 eV on a centre and 1 point on a share nine times in ten, but another choice of orbitals often changes a share by 10 to 60% of itself, and typically moves a centre by 0.1 eV, or by 0.3 for an early metal's d and 0.7 for a metal's p."}, "notes": ["Our DFT code projects the states on free atoms' orbitals, made orthogonal by Löwdin's method, and our own script averages over energy, so counts and shares are approximate.", "A shell's centre is the mean energy of the middle 80% of its filled states, over all its element's atoms, and its marks are the means around their 10% and 90% points. Its count includes its share of the bonds, so a formally empty shell has one too.", "Energies are from the Fermi level, and states are counted down to −17 eV. A shell may have gaps between its marks, so its centre is a mean and needn't be a level. Weight in a distant band can pull a mark far out, and the centre too.", "Densities of states are of both spins, and are converged to about 5%, except beside narrow peaks and in dips. Those at the Fermi level are averaged over about 0.1 eV, so beside a steep edge they take in its tail.", "The rest of the states lies in shells that aren't named, such as most elements' outer s, or in no orbital, as between the atoms. Most metals' empty p shells aren't projected on, so their neighbours' counts and shares take in part of that weight.", "The d shell of Sc is wide enough to take in part of the neighbours' states, so its weight in the filled states and at the Fermi level can be too high.", "These states are calculated without spin–orbit coupling, which would split In 5p."], "structure": {"cell": {"a": 9.882, "b": 5.711, "c": 15.179, "beta": 102.97}, "sites": [["Sc", "8f", 0.1123, 0.0735, 0.0846], ["Sc", "8f", 0.216, 0.0894, 0.4154], ["Nb", "8f", 0.0625, 0.4124, 0.9263], ["In", "4e", 0, 0.8926, 0.25], ["In", "8f", 0.1542, 0.4288, 0.2479], ["C", "4c", 0.25, 0.25, 0], ["C", "8f", 0.0782, 0.265, 0.5]], "relaxed_in": "r²SCAN", "starting_structure": "a calculated one from the Open Quantum Materials Database"}, "values": {"filled_shells": {"Sc 3d": {"electrons_per_atom": 1.8, "centre_eV": -2.05, "lower_mark_eV": null, "upper_mark_eV": -0.3}, "Nb 4d": {"electrons_per_atom": 4.0, "centre_eV": -2.66, "lower_mark_eV": null, "upper_mark_eV": -0.5}, "In 5s": {"electrons_per_atom": 1.2, "centre_eV": -5.19, "lower_mark_eV": -7.9, "upper_mark_eV": -1.9}, "In 5p": {"electrons_per_atom": 2.3, "centre_eV": -2.32, "lower_mark_eV": null, "upper_mark_eV": -0.6}, "C 2p": {"electrons_per_atom": 3.3, "centre_eV": -3.09, "lower_mark_eV": -4.3, "upper_mark_eV": -1.8}}, "states_at_the_fermi_level_per_eV_per_atom": 0.49, "mean_states_per_eV_per_atom_in_ranges_from_the_fermi_level": {"−1.5 to 0 eV": 0.57, "−0.3 to 0 eV": 0.43, "0 to 0.3 eV": 0.41, "0 to 1.5 eV": 0.37}, "shares_at_the_fermi_level_percent": {"Sc 3d": 41, "Nb 4d": 30, "In 5p": 16, "C 2p": 7, "In 5s": 3, "the rest": 4}, "states_at_the_fermi_level_per_eV_per_atom_of_its_element": {"Sc 3d": 0.61, "Nb 4d": 0.89, "In 5s": 0.05, "In 5p": 0.31, "C 2p": 0.13}}, "ground_state": {"method": "r²SCAN", "program": "our DFT code", "energy_above_hull_meV_per_atom": 10, "magnetic_order": "none"}, "notes_on_the_results": {"notes": ["Part of Sc 3d lies far down, among the s bands, which pull its lower mark down to −6.8 eV, so that isn't given as a value.", "Part of Nb 4d lies far down, among the s bands, which pull its lower mark down to −7.1 eV, so that isn't given as a value.", "Part of In 5p lies far down, among the s bands, which pull its lower mark down to −6.4 eV, so that isn't given as a value.", "Within 1.5 eV of the Fermi level the density of states, per eV and atom and averaged over about 0.1 eV, is highest (0.95) at −0.75 eV. It stays above half of that from −1.23 to −0.33 eV. Within 1.5 eV of the Fermi level it is lowest (0.31) at +0.40 eV."]}, "run_times": {"this_property": ["Our DFT code, r²SCAN single point with density of states (24 atoms, 8×8×8 k-mesh, 14×14×14 k-mesh for the density of states): 4.7 min on 16 vCPUs (AMD EPYC)."]}}